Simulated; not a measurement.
{"formula": "YSc2In3", "space_group": "P4/mmm", "property": "magnetic ground state among collinear orders", "method": {"name": "r²SCAN", "program": "dft", "known_error": "On metals with no moment on V to Ni or in an f shell in our tests, it told rightly whether a magnet has a net moment or is an antiferromagnet in 4 of 7, gave moments to 7 of 18 that have no magnetic order, and made weak magnets' moments several times too large. Its competing phases and elements may have used any of our builds. Put on one zero, their energies agreed within 0.13 meV per atom in nine of ten, but about one magnetic run in fifty ended in another state."}, "notes": ["The moments are spins alone, and a site's is that within a sphere whose radius is about 0.4 of its atom's shortest bond."], "caution": "Some of these results are doubtful; see the notes after them.", "values": {"magnetic_order": "antiferromagnetic", "kind_of_order_is_decided_in_this_method": false, "net_moment_μB_per_formula_unit": 0.0, "site_moments_μB": {"Y": [0.18, -0.18], "Sc": [0.18, -0.18]}, "list_of_orders": [{"order": "the ground state's order (spins opposed in all of the Sc–Sc pairs at 3.46 Å, none of the Y–Y pairs at 3.59 Å and all of the Sc–Y pairs at 3.76 Å)", "energy_meV_per_magnetic_atom": -1.0}, {"order": "spins opposed in none of the Sc–Sc pairs at 3.46 Å, half of the Y–Y pairs at 3.59 Å and none of the Sc–Y pairs at 3.76 Å (0.1 μB on Y)", "energy_meV_per_magnetic_atom": -0.1}, {"order": "parallel spins on Y with Sc opposed (0.1 μB on Sc)", "energy_meV_per_magnetic_atom": 0}]}, "structure": {"cell": {"a": 3.593, "c": 10.991}, "sites": [["Y", "1a", 0, 0, 0], ["Sc", "2g", 0, 0, 0.3425], ["In", "1d", 0.5, 0.5, 0.5], ["In", "2h", 0.5, 0.5, 0.1843]], "relaxed_in": "r²SCAN", "starting_structure": "a calculated one from the Alexandria database"}, "ground_state": {"method": "r²SCAN", "program": "dft", "energy_above_hull_meV_per_atom": 41}, "notes_on_the_results": {"notes": ["By their coarse meshes of k-points, the list's energies can be several meV off.", "The magnetic order is undecided, since the lowest states are too close to rank with confidence. The values are for one of them. Spins are opposed in all of the Sc–Sc pairs at 3.46 Å and in none at 3.59 Å. The spins form alternating (001) layers, 3.5 to 3.8 Å apart. DFT often gives a metal weak moments that the real one lacks, so this one's may not be real.", "This is the lowest state found from seven collinear starts. The list's distances and energies, per Y or Sc atom, are from rougher runs with fewer k-points, on the structure relaxed from parallel spins. With the full k-points, and relaxed only where that promised a gain, this state lies 1.9 meV per Y or Sc atom below the state whose large Y spins are parallel. Relaxing this order promised next to no gain, so its structure is the one to which the parallel start relaxed. The list leaves out the state without moments, which lies at +2.6."]}}